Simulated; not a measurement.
{"formula": "NpBr4", "space_group": "C2/m", "property": "relaxed structure and formation energy", "method": {"name": "r²SCAN+rVV10", "program": "dft", "known_error": "On compounds of Pa to Cm in our tests, with or without rVV10, it missed over 50 measured formation enthalpies by 0.07 to 0.08 eV per atom and 147 volumes by 2.2% on average."}, "notes": ["A learned potential took the relaxation's first steps, and DFT finished it. No distortion of lower symmetry was looked for, except any that an order of spins or orbitals brings, so the crystal may be unstable against one.", "The values with spin–orbit coupling rest on a further run, with no atom moved and the spins started along c. All the others leave it out. With Pa to Cm we haven't tested the coupling's effect on the formation energy against measurement, and it can differ much between functionals and between programs.", "The hull is built from a list of measured and predicted phases of these elements, in the same method. Most of those were relaxed by a learned potential and then loosely by DFT, which in a few left the potential's cell as it was.", "In our tests the cohesive energies of Th to Cm missed by up to 1 eV per atom.", "A label such as Br1 counts that element's sites, in the structure's order.", "A partly filled 5f shell has several states in r²SCAN, and a calculation can end in one that is up to 0.1 eV per atom above the lowest, with another gap and another ranking of the magnetic orders.", "The moments on neptunium are the spins alone, without the orbital moment, which opposes the spin and is usually as large or larger. The real moments on neptunium, and their order, may be quite different, or they may vanish.", "Neptunium has no stable isotope, so this crystal is radioactive.", "With spin–orbit coupling a gap in r²SCAN+rVV10 is usually too narrow, so it needn't be nearer the real one than the gap without.", "r²SCAN+rVV10 can choose the wrong magnetic order, or give one to a crystal that really has none."], "caution": "Some of these results are doubtful; see the notes after them.", "structure": {"cell": {"a": 11.186, "b": 8.754, "c": 6.936, "beta": 98.47}, "sites": [["Np", "4i", 0.1955, 0, 0.4464], ["Br", "4i", 0.0603, 0, 0.7574], ["Br", "4i", 0.3346, 0, 0.1696], ["Br", "8j", 0.1389, 0.3063, 0.3108]], "relaxed_in": "r²SCAN+rVV10", "before_relaxation": {"source": "a calculated one, made by putting other elements into a structure from the Materials Project or the Crystallography Open Database and relaxing it with the learned potential PET-OMat", "space_group": "C2/m", "cell": {"a": 11.33, "b": 8.877, "c": 7.49, "beta": 93.83}, "sites": [["Np", "4i", 0.1954, 0, 0.4471], ["Br", "4i", 0.0491, 0, 0.7367], ["Br", "4i", 0.3211, 0, 0.1609], ["Br", "8j", 0.1395, 0.3091, 0.3485]]}}, "values": {"formation_energy_eV_per_atom": -1.59, "energy_above_hull_meV_per_atom": 10, "cohesive_energy_eV_per_atom": 3.76, "band_gap_eV": 0.99, "gap_is_direct": true, "least_direct_gap_eV": 0.99, "density_g_per_cm3": 5.5, "volume_Å3_per_atom": 33.59, "magnetic_order": "ferromagnetic", "kind_of_order_is_decided_in_this_method": false, "net_moment_μB_per_formula_unit": 3.0, "formation_energy_with_spin_orbit_eV_per_atom": -1.587, "band_gap_with_spin_orbit_eV": 0.84, "dimensions_of_bonding": 2, "is_polar": false, "nearest_neighbours_Å": {"Np–Br": 2.64}, "neighbours": {"Np": "7 Br at 2.64 to 3.00 Å", "Br1": "2 Np at 2.81 and 3.00 Å (103° apart)", "Br2": "1 Np at 2.64 Å", "Br3": "2 Np at 2.87 and 2.88 Å (105° apart)"}, "lowest_mixture_of_other_formulas": [{"formula": "NpBr3", "space_group": "P6_3/m", "share_of_atoms": 0.8, "formation_energy_eV_per_atom": -1.952, "structure_is_from": "the Materials Project"}, {"formula": "Br2", "share_of_atoms": 0.2}], "energy_above_that_mixture_meV_per_atom": -28}, "measured": ["Measured: formation enthalpy -773.3 kJ/mol (298.15 K, solution calorimetry in HCl).", "Measured: formation enthalpy -771.4 kJ/mol (298.15 K, value selected in the NEA critical review)."], "notes_on_the_results": {"notes": ["Through its 7 Br, Np shares edges with 3 Np.", "The strongest bonds, judged by their lengths, form layers, and the shortest contact between those is Br–Br at 3.79 Å.", "The formation energy is relative to α-Np and solid Br₂.", "The crystal lies 10 meV per atom above another structure of this formula, one built by analogy with a form of ThBr₄, in space group I4_1/a. That structure has a formation energy of −1.599 eV per atom and 29.6 Å³ per atom, and is listed with 10 atoms in its primitive cell. On its own mesh of k-points, that structure's gap is 0.8 eV in r²SCAN+rVV10 (a full calculation may find another magnetic order, and a gap that differs by about 1 eV).", "The magnetic order is undecided, since the lowest states are too close to rank with confidence.", "The magnetic order is in doubt, since the runs that ranked the orders may have filled the orbitals differently.", "The band gap is direct, at Γ. Both edges of the gap belong to the majority spin. The valence bands are as high at the zone-boundary point k = (0.5, 0.5, 0), to within 0.01 eV. r²SCAN puts the filled 5f levels of neptunium too high and the empty ones too low, so the real gap may be much wider than r²SCAN's, as it was by 1.5 to 2 eV in our tests of three dioxides. Here k is in the reciprocal axes of the conventional cell."]}, "run_times": {"relaxation_and_ground_state": ["r²SCAN+rVV10 single point, 7 runs (10 atoms): from 33 s (36 k-points, light settings) to 93 s (36 k-points, spin-polarised, light settings) on 4 vCPUs (AMD EPYC), summing to 6.3 min.", "r²SCAN+rVV10 single point, 19 runs (spin-polarised): from 19 s (10 atoms, 4×4×4 k-mesh, light settings) to 5.7 min (20 atoms, 72 k-points) on 16 vCPUs (AMD EPYC), summing to 23 min.", "r²SCAN+rVV10 relaxation, 6 runs (spin-polarised): from 65 s (10 atoms, 60 k-points, 2 steps) to 8.3 min (20 atoms, 18 k-points, 6 steps) on 16 vCPUs, summing to 21 min.", "r²SCAN+rVV10 relaxation (20 atoms, 72 k-points, spin-polarised, 2 steps): 6.9 min on 32 vCPUs (AMD EPYC).", "r²SCAN+rVV10 single point with band energies, 3 runs (10 atoms, spin-polarised): from 25 s (36 k-points, bands at 13 k-points) to 69 s (135 k-points, bands at 116 k-points) on 16 vCPUs (AMD EPYC), summing to 2.4 min.", "r²SCAN+rVV10+SOC single point with band energies, 2 runs (10 atoms, 36 k-points): 2.2 min (bands at 13 k-points) and 5.6 min (with a search for the band edges over many further k-points) on 16 vCPUs (AMD EPYC).", "Together these used 19 vCPU-hours."]}}